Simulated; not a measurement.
{"formula": "Mn13Al4Sb2Si2O28", "space_group": "C2/m", "property": "refractive index and optical absorption", "method": {"name": "r²SCAN+U by independent particles, moved to HSE06's gap, without excitons, local fields, phonons or spin–orbit coupling", "program": "dft", "known_error": "We have no test on magnets, and in our tests on 54 other crystals with direct gaps over 1.2 eV, it missed the refractive index measured below the gap by 3% on average."}, "notes": ["In a magnet one shift for all transitions is crude, and those within an ion's own shell, which colour many such crystals, are missing. Its magnetic order, with its orbitals, has less symmetry than the given structure, and so adds to any difference between polarisations. Domains, or warmth, would average that part out. If p, d or f levels of Sb form a band edge, spin–orbit coupling mixes them, which can brighten a weak or forbidden transition, though not one that parity forbids, and can shrink the spread between polarisations.", "The onsets share the error of HSE06's gap. In our tests on eight chalcogenides of divalent manganese, HSE06 missed the measured gap by 0.3 eV on average, and was about 1 eV too narrow in the one oxide.", "The remaining notes are on the crystal's structure and ground state.", "In our tests on oxides of divalent Mn or Ni, the gap in r²SCAN with a U was mostly too narrow, by up to 1.8 eV.", "r²SCAN+U can choose the wrong magnetic order, or give one to a crystal that really has none."], "caution": "The crystal's structure or ground state is in some doubt; see the notes after the results.", "values": {"refractive_index_at_long_wavelengths": 1.85, "electronic_permittivity": 3.41, "refractive_index_at_589_nm": 1.88, "refractive_index_at_589_nm_by_polarisation": {"perpendicular to the ab plane": 1.86, "along b": 1.89, "along a": 1.89}, "birefringence_at_long_wavelengths": 0.036, "birefringence_at_589_nm": 0.035, "abbe_number": 34, "onset_of_direct_absorption_at_1_per_μm_eV": 3.81, "onset_above_band_gap_eV": 0.93, "onset_of_direct_absorption_at_10_per_μm_eV": 5.55, "direct_absorption_at_589_nm_per_μm": 0, "efficiency_of_an_ideal_solar_cell_0.5_μm_thick_by_direct_absorption_percent": 0.8}, "measured": ["Measured: refractive index 1.92 (katoptrite, single crystal, at 589 nm, least principal value).", "Measured: refractive index 1.95 (katoptrite, single crystal, at 589 nm, greatest principal value).", "Measured: refractive index 1.95 (katoptrite, single crystal, at 589 nm, middle principal value)."], "structure": {"cell": {"a": 5.576, "b": 22.897, "c": 9.106, "beta": 100.77}, "sites": [["Mn", "2a", 0, 0, 0], ["Mn", "4g", 0, 0.2873, 0], ["Mn", "4g", 0, 0.4273, 0], ["Mn", "8j", 0.2166, 0.1455, 0.6435], ["Mn", "8j", 0.2229, 0.4297, 0.6515], ["Al", "8j", 0.2366, 0.2849, 0.6814], ["Sb", "4g", 0, 0.1411, 0], ["Si", "4i", 0.2361, 0, 0.6894], ["O", "4i", 0.0589, 0, 0.3522], ["O", "4i", 0.3129, 0, 0.8717], ["O", "8j", 0.0826, 0.2748, 0.3533], ["O", "8j", 0.1537, 0.4413, 0.3791], ["O", "8j", 0.1692, 0.1516, 0.3997], ["O", "8j", 0.1883, 0.2072, 0.1184], ["O", "8j", 0.1936, 0.0778, 0.1151], ["O", "8j", 0.2381, 0.3547, 0.1206]], "relaxed_in": "r²SCAN+U (U = 1.7 eV on Mn)", "starting_structure": "a calculated one from the Materials Project"}, "ground_state": {"method": "r²SCAN+U", "program": "dft", "energy_above_hull_meV_per_atom": 0, "magnetic_order": "ferrimagnetic", "kind_of_order_is_decided_in_this_method": false}, "notes_on_the_results": {"notes": ["Every transition is moved up by 0.95 eV, which makes the least direct gap 2.94 eV, as in HSE06. The band gap in HSE06 is 2.88 eV, and without phonons nothing is absorbed between the two.", "The transition across r²SCAN+U's least direct gap, at Γ, is forbidden or nearly so: its Kane energy 2|p|²/m is under 0.01 eV. The first transition at that point whose mean Kane energy is 1 eV or more lies 2.21 eV higher.", "Direct absorption that is under 1 per μm, but can still matter in a thick piece, begins at the least direct gap of 2.94 eV.", "Some polarisation reaches 1 per μm at 3.60 eV, and at 4.14 eV all of them do, a spread of 0.54 eV. The first polarisation lies perpendicular to the ab plane and the last along b, 90° apart.", "Sunlight (AM1.5G) offers 2.5 mA/cm² above the band gap of 2.88 eV, of which a film 500 nm thick on a mirror, with no reflection at its front, absorbs 0.4 by direct transitions. With only the radiative loss of a perfect absorber with that gap, a film's efficiency would be 0.8%.", "The remaining notes are on the crystal's structure and ground state.", "The magnetic order is undecided, since most of the net moment is that of Mn spins, alone or in chains or layers, on which the other spins' couplings largely cancel, and no order was obtained that differs only in that these alternate."]}, "run_times": {"this_property": ["HSE06 single point with band energies (49 atoms, 15 k-points, bands at 6 k-points, spin-polarised): 3.0 min on 32 vCPUs (AMD EPYC).", "r²SCAN+U single point with independent-particle optics (49 atoms, 80 k-points, 40-point k-mesh for the optics, 404 bands, k·p interpolation between the k-points, spin-polarised): 5.5 min on 16 vCPUs (AMD EPYC).", "r²SCAN+U single point with independent-particle optics (49 atoms, 80 k-points, 1 k-point for the optics, 131 empty bands, spin-polarised): 7.5 min on 16 vCPUs (AMD EPYC).", "Together these used 5.0 vCPU-hours."]}}